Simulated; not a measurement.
{"formula": "BaCu2Ge3O9·H2O", "space_group": "Cmcm", "property": "effective masses", "method": {"name": "r²SCAN without spin–orbit coupling or phonons, as the bare bands' conductivity masses, averaged over each edge's carriers at 300 K", "program": "The DFT code and BoltzTraP2 26.3.1"}, "notes": ["A carrier's mass is the harmonic mean over directions.", "The distance to the next band is the least at one k-point, among the states within 0.1 eV of the edge.", "A density-of-states mass is that of one band with both spins which would hold as many carriers.", "The moments are held in their order, which a real crystal may have lost at 300 K. Another order, even of nearly the same energy, can halve or double a heavy mass.", "Values are capped at 50 mₑ. A heavier mass is only rough, and the interpolation's noise can make it far too light.", "Coordinates of k are in the reciprocal axes of the conventional cell.", "The remaining notes are on the crystal's structure and ground state.", "A non-collinear magnetic order, of which none was calculated, may be lower.", "r²SCAN can choose the wrong magnetic order, or give one to a crystal that really has none."], "caution": "Some of these results are doubtful; see the notes after them.", "structure": {"cell": {"a": 5.59, "b": 11.025, "c": 13.626}, "sites": [["Ba", "4c", 0, 0.1681, 0.25], ["Cu", "8d", 0.25, 0.25, 0], ["Ge", "4a", 0, 0, 0], ["Ge", "8f", 0, 0.4708, 0.1229], ["O", "4c", 0, 0.4458, 0.25], ["O", "4c", 0, 0.7588, 0.25], ["O", "8f", 0, 0.1523, 0.556], ["O", "8f", 0, 0.3187, 0.0845], ["O", "16h", 0.2418, 0.0531, 0.0934], ["H", "8f", 0, 0.1903, 0.6906]], "relaxed_in": "r²SCAN", "starting_structure": "a calculated one from the Materials Project"}, "values": {"electron_mass_mₑ": 4.1, "electron_masses_by_direction_mₑ": {"along a": 1.8, "along c": 8.9, "along b": 15}, "electron_density_of_states_mass_mₑ": 4.3, "effective_density_of_conduction_states_at_300_K_per_cm3": 2.2e+20, "conduction_bottom_at": "zone-boundary point k = (0.5, 0.5, 0)", "distance_to_the_next_conduction_band_of_its_spin_eV": 0.0, "distance_to_the_conduction_bottom_of_the_other_spin_eV": 0.84, "hole_mass_mₑ": 2.6, "hole_masses_by_direction_mₑ": {"along a": 0.87, "along c": "over 50", "along b": "over 50"}, "hole_density_of_states_mass_mₑ": 6.2, "effective_density_of_valence_states_at_300_K_per_cm3": 3.9e+20, "valence_top_at": "Γ", "distance_to_the_next_valence_band_of_its_spin_eV": 0.0, "distance_to_the_valence_top_of_the_other_spin_eV": 0.39}, "ground_state": {"method": "r²SCAN", "program": "dft", "energy_above_hull_meV_per_atom": 0, "magnetic_order": "ferromagnetic", "kind_of_order_is_decided_in_this_method": false}, "notes_on_the_results": {"notes": ["Holes, whose edge lies at Γ: 0.87 mₑ along a, 120 along c and 210 along b, with a harmonic mean of 2.58. Their density-of-states mass, that of one band with both spins which would hold as many carriers as all their valleys do, is 6.23 mₑ. At the edge's own wavevector, the next band of its spin lies 0.03 eV lower. Among the states within 0.1 eV of the edge, that vertical distance falls to zero. The other spin's edge lies about 0.39 eV lower.", "HSE06 puts the conduction bottom at Γ, so the electrons' masses may differ from these.", "HSE06 puts the valence top at zone-boundary point k = (0, 1, 0), so the holes' masses may differ from these.", "The gap of these bands, 1.42 eV, is well under HSE06's, 3.74, but HSE06 can overstate the gaps of such compounds, so either may be the nearer.", "The remaining notes are on the crystal's structure and ground state.", "The magnetic order is undecided, since the lowest states are too close to rank with confidence.", "Without a U, the gap in r²SCAN of a compound with moments on an open d shell can be several times too narrow."], "on_the_method": {"known_error": "We have no test on magnets or on bands as narrow as its electrons', whose masses depend strongly on the functional, and whose real carriers often hop as small polarons."}}, "run_times": {"this_property": ["r²SCAN single point with band energies, 5 runs (36 atoms, 144 k-points, spin-polarised): from 46 s (bands at 34 k-points) to 2.2 min (bands at 213 k-points) on 16 vCPUs (AMD EPYC), summing to 8.4 min.", "BoltzTraP2, band interpolation and Boltzmann transport (36 atoms, 12 bands, 452 irreducible k-points): 5 s on 4 vCPUs (AMD EPYC).", "Together these used 2.2 vCPU-hours."]}}